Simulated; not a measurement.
{"formula": "C12H8INO2", "space_group": "Fdd2", "property": "orbital make-up of the electronic states", "method": {"name": "r²SCAN+rVV10, with Löwdin's projections of the states", "program": "our DFT code", "known_error": "In our tests on 61 crystals, our DFT code and VASP agreed within 0.05 eV on a centre and 1 point on a share nine times in ten, but another choice of orbitals often changes a share by 10 to 60% of itself, and typically moves a centre by 0.1 eV, or by 0.3 for an early metal's d and 0.7 for a metal's p."}, "notes": ["Our DFT code projects the states on free atoms' orbitals, made orthogonal by Löwdin's method, and our own script averages over energy, so counts and shares are approximate.", "A shell's centre is the mean energy of the middle 80% of its filled states, over all its element's atoms, and its marks are the means around their 10% and 90% points. Its count includes its share of the bonds, so a formally empty shell has one too.", "Energies are from the valence-band top, and states are counted down to −12 eV. A shell may have gaps between its marks, so its centre is a mean and needn't be a level. Weight in a distant band can pull a mark far out, and the centre too.", "The shares of the highest filled and the lowest empty state are means over any states that are degenerate with them. Those within 0.3 eV can differ, since a flatter band nearby can outweigh that state.", "The rest of the states lies in shells that aren't named, such as most elements' outer s, or in no orbital, as between the atoms.", "These states are calculated without spin–orbit coupling, which would split I 5p."], "caution": "Some of these results are doubtful; see the notes after them.", "values": {"filled_shells": {"C 2p": {"electrons_per_atom": 2.8, "centre_eV": -4.92, "lower_mark_eV": -9.7, "upper_mark_eV": -1.3}, "H 1s": {"electrons_per_atom": 0.7, "centre_eV": -6.05, "lower_mark_eV": -10.2, "upper_mark_eV": -3.3}, "O 2p": {"electrons_per_atom": 4.4, "centre_eV": -3.93, "lower_mark_eV": -8.7, "upper_mark_eV": -1.7}, "N 2p": {"electrons_per_atom": 1.9, "centre_eV": -8.29, "lower_mark_eV": -8.9, "upper_mark_eV": -6.8}, "I 5p": {"electrons_per_atom": 4.9, "centre_eV": -1.49, "lower_mark_eV": -4.3, "upper_mark_eV": -0.3}}, "shares_within_0.3_eV_of_the_valence_band_top_percent": {"C 2p": 56, "I 5p": 40, "O 2p": 3, "the rest": 1}, "shares_within_0.3_eV_of_the_conduction_band_bottom_percent": {"O 2p": 38, "C 2p": 34, "N 2p": 24, "I 5p": 1, "the rest": 3}, "shares_of_the_highest_filled_state_percent": {"C 2p": 59, "I 5p": 38, "O 2p": 3, "the rest": 1}, "shares_of_the_lowest_empty_state_percent": {"C 2p": 38, "O 2p": 36, "N 2p": 22, "I 5p": 1, "the rest": 3}}, "structure": {"cell": {"a": 7.836, "b": 18.549, "c": 14.26}, "sites": [["C", "8a", 0, 0, 0], ["C", "8a", 0, 0, 0.103], ["C", "8a", 0, 0, 0.2974], ["C", "8a", 0, 0, 0.8039], ["C", "16b", 0.0128, 0.0653, 0.25], ["C", "16b", 0.0152, 0.0647, 0.1532], ["C", "16b", 0.0951, 0.0514, 0.8523], ["C", "16b", 0.0942, 0.0512, 0.9496], ["H", "16b", 0.0173, 0.1154, 0.2888], ["H", "16b", 0.0248, 0.1155, 0.1163], ["H", "16b", 0.079, 0.3407, 0.2365], ["H", "16b", 0.0806, 0.3414, 0.0649], ["O", "16b", 0.0125, 0.0581, 0.4399], ["N", "8a", 0, 0, 0.3989], ["I", "8a", 0, 0, 0.6566]], "relaxed_in": "r²SCAN+rVV10", "starting_structure": "a measured one from the Crystallography Open Database"}, "ground_state": {"method": "r²SCAN+rVV10", "program": "our DFT code", "energy_above_hull_meV_per_atom": 388, "magnetic_order": "none"}, "notes_on_the_results": {"notes": ["What a shell has below the lowest energy that is counted, as in the 2s bands of N, O and F, is left out, so its count can be short. That limit may run through a band here, so the marks and centres of H 1s may depend on it.", "The remaining notes are on the crystal's structure and ground state.", "Its volume ends 7% smaller than in the measured structure from which it began. The calculation leaves out thermal and zero-point expansion.", "In our tests on crystals of molecules, so narrow a gap in r²SCAN+rVV10 was typically 25 to 40% narrower than HSE06's, which may itself be too narrow."]}, "run_times": {"this_property": ["Our DFT code, r²SCAN+rVV10 single point with density of states (48 atoms, 4×4×4 k-mesh, 9×9×9 k-mesh for the density of states): 2.1 min on 16 vCPUs (AMD EPYC)."]}}